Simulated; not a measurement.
{"formula": "CrN2", "space_group": "P6_3/mmc", "property": "effective masses", "method": {"name": "r²SCAN without spin–orbit coupling or phonons, as the bare bands' conductivity masses, averaged over each edge's carriers at 300 K", "program": "The DFT code and BoltzTraP2 26.3.1", "known_error": "We have no test on the edges of a gap that may lie between d levels, whose masses depend strongly on the functional."}, "notes": ["A carrier's mass is the harmonic mean over directions.", "The distance to the next band is the least at one k-point, among the states within 0.1 eV of the edge."], "structure": {"cell": {"a": 2.714, "c": 7.32}, "sites": [["Cr", "2c", "1/3", "2/3", 0.25], ["N", "4e", 0, 0, 0.0912]], "relaxed_in": "r²SCAN", "starting_structure": "a calculated one from the Open Quantum Materials Database"}, "values": {"electron_mass_mₑ": 1.6, "electron_masses_by_direction_mₑ": {"in the ab plane": 1.2, "along c": 4.4}, "electron_density_of_states_mass_mₑ": 5.0, "effective_density_of_conduction_states_at_300_K_per_cm3": 2.8e+20, "conduction_bottom_at": "H", "distance_to_the_next_conduction_band_eV": 0.0, "hole_mass_mₑ": 0.69, "hole_masses_by_direction_mₑ": {"in the ab plane": 0.71, "along c": 0.66}, "hole_density_of_states_mass_mₑ": 1.7, "effective_density_of_valence_states_at_300_K_per_cm3": 5.8e+19, "valence_top_at": "H", "distance_to_the_next_valence_band_eV": 0.0}, "ground_state": {"method": "r²SCAN", "program": "dft", "energy_above_hull_meV_per_atom": 235, "magnetic_order": "none"}, "notes_on_the_results": {"notes": ["Two bands meet at the conduction bottom.", "Two bands meet at the valence top.", "The remaining notes are on the crystal's structure and ground state.", "At its size, the gap in r²SCAN is typically 20 to 40% too narrow, by our tests, and can be under half the real one."]}, "run_times": {"this_property": ["r²SCAN single point with band energies, 5 runs (6 atoms, 720 k-points): from 6 s (bands at 108 k-points) to 11 s (bands at 320 k-points) on 4 vCPUs (AMD EPYC), summing to 41 s.", "BoltzTraP2, band interpolation and Boltzmann transport (6 atoms, 4 bands, 365 irreducible k-points): 18 s on 4 vCPUs (Intel Xeon).", "Together these used 3.9 vCPU-minutes."]}}